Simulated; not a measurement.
{"formula": "RhAgZn6", "space_group": "Pmm2", "property": "orbital make-up of the electronic states", "method": {"name": "r²SCAN, with Löwdin's projections of the states", "program": "our DFT code", "known_error": "In our tests on 61 crystals, our DFT code and VASP agreed within 0.05 eV on a centre and 1 point on a share nine times in ten, but another choice of orbitals often changes a share by 10 to 60% of itself, and typically moves a centre by 0.1 eV, or by 0.3 for an early metal's d and 0.7 for a metal's p."}, "notes": ["Our DFT code projects the states on free atoms' orbitals, made orthogonal by Löwdin's method, and our own script averages over energy, so counts and shares are approximate.", "A shell's centre is the mean energy of the middle 80% of its filled states, over all its element's atoms, and its marks are the means around their 10% and 90% points. Its count includes its share of the bonds, so a formally empty shell has one too.", "In our tests against measurement (in arXiv:1505.05245 and arXiv:2007.11150), r²SCAN put the d states of Zn and Cd 1.6 to 3.2 eV too high.", "Energies are from the Fermi level, and states are counted down to −12 eV, or −17 for Zn 3d. A shell may have gaps between its marks, so its centre is a mean and needn't be a level. Weight in a distant band can pull a mark far out, and the centre too.", "Densities of states are of both spins, and are converged to about 5%, except beside narrow peaks and in dips. Those at the Fermi level are averaged over about 0.1 eV, so beside a steep edge they take in its tail."], "caution": "Some of these results are doubtful; see the notes after them.", "values": {"filled_shells": {"Rh 4d": {"electrons_per_atom": 8.9, "centre_eV": -2.42, "lower_mark_eV": -4.8, "upper_mark_eV": -1.0}, "Ag 4d": {"electrons_per_atom": 9.8, "centre_eV": -5.75, "lower_mark_eV": -7.4, "upper_mark_eV": -4.5}, "Zn 3d": {"electrons_per_atom": 10.0, "centre_eV": -7.76, "lower_mark_eV": -8.4, "upper_mark_eV": -7.1}}, "states_at_the_fermi_level_per_eV_per_atom": 0.27, "mean_states_per_eV_per_atom_in_ranges_from_the_fermi_level": {"−1.5 to 0 eV": 0.36, "−0.3 to 0 eV": 0.29, "0 to 0.3 eV": 0.28, "0 to 1.5 eV": 0.25}, "shares_at_the_fermi_level_percent": {"Rh 4d": 23, "Zn 3d": 2, "Ag 4d": 2, "the rest": 73}, "states_at_the_fermi_level_per_eV_per_atom_of_its_element": {"Rh 4d": 0.51, "Ag 4d": 0.038, "Zn 3d": 0.006}}, "structure": {"cell": {"a": 4.33, "b": 5.362, "c": 4.855}, "sites": [["Rh", "1a", 0, 0, 0], ["Ag", "1d", 0.5, 0.5, 0.3151], ["Zn", "1b", 0, 0.5, -0.0152], ["Zn", "1c", 0.5, 0, 0.3047], ["Zn", "2g", 0, 0.2374, 0.5011], ["Zn", "2h", 0.5, 0.2445, 0.8192]], "relaxed_in": "r²SCAN", "starting_structure": "a calculated one from the Open Quantum Materials Database"}, "ground_state": {"method": "r²SCAN", "program": "our DFT code", "energy_above_hull_meV_per_atom": 39, "magnetic_order": "none"}, "notes_on_the_results": {"notes": ["Within 1.5 eV of the Fermi level the density of states, per eV and atom and averaged over about 0.1 eV, is highest (0.45) at −1.10 eV. Within 1.5 eV of the Fermi level it is lowest (0.23) at the upper end of that range.", "The rest of the states lies in shells that aren't named, such as most elements' outer s, or in no orbital, as between the atoms. At the Fermi level it is so large that the named shells are a poor description. Most metals' empty p shells aren't projected on, so their neighbours' counts and shares take in part of that weight."]}, "run_times": {"this_property": ["Our DFT code, r²SCAN single point with density of states (8 atoms, 448 k-points, 2,520-point k-mesh for the density of states): 36 s on 16 vCPUs (AMD EPYC)."]}}